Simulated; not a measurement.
{"formula": "BaAu2SnSe4", "space_group": "I222", "property": "dielectric response", "method": {"name": "r²SCAN perturbation theory for the field, and r²SCAN+rVV10 finite displacements for the vibrations, at 0 K", "program": "dft", "known_error": "In our tests against measurements, in r²SCAN, electronic permittivities over 5, in transition metals' compounds, were typically 16% too high (12 crystals), and static ones under 20 in those compounds were 13% off (10, mostly measured at room temperature)."}, "notes": ["In our tests on crystals that have gaps under 1.5 eV and no Pb or Bi, the electronic permittivity was up to 40% off.", "The indices and the reflectance, at normal incidence, hold well below the gap and above the vibrations, and the polarisability is by Clausius and Mossotti's relation. A single permittivity is a mean over directions, and the single index and the reflectance follow from the mean electronic permittivity. The principal indices are listed lowest first, and the birefringence is their spread.", "Tensors have x along a and y in the plane of a and b, and a Born tensor is that of the atom at its site's listed position, with a row for each direction of the field.", "The listed frequencies are harmonic, at Γ and transverse, with each degenerate set given once. Stability away from Γ wasn't calculated.", "The static permittivity is for a cell that keeps its shape, so it leaves out any part from a piezoelectric strain.", "The values leave out spin–orbit coupling."], "caution": "Some of these results are doubtful; see the notes after them.", "values": {"static_permittivity": 12.8, "electronic_permittivity": 7.44, "ionic_permittivity": 5.38, "refractive_index": 2.73, "principal_refractive_indices": [2.507, 2.72, 2.941], "birefringence": 0.434, "reflectance_below_the_gap": 0.215, "electronic_polarisability_Å3_per_formula_unit": 37.5, "static_permittivity_tensor": [[14.1, 0, 0], [0, 14.8, 0], [0, 0, 9.66]], "electronic_permittivity_tensor": [[8.65, 0, 0], [0, 7.4, 0], [0, 0, 6.28]], "born_charges_e": [{"site": "Ba", "mean": 2.88, "tensor": [[2.26, 0, 0], [0, 3.08, 0], [0, 0, 3.3]]}, {"site": "Au", "mean": 0.45, "tensor": [[0.8, 0.36, 0], [0.43, 0.58, 0], [0, 0, -0.03]]}, {"site": "Sn", "mean": 2.9, "tensor": [[3.72, 0, 0], [0, 2.03, 0], [0, 0, 2.96]]}, {"site": "Se", "mean": -1.67, "tensor": [[-1.89, -0.55, 0.28], [-0.18, -1.57, 0.06], [-0.15, 0.04, -1.55]]}], "infrared_active_frequencies_cm-1": [29, 31, 49, 54, 55, 62, 83, 91, 99, 103, 126, 188, 213, 220, 228, 229, 233], "permittivity_that_each_adds": [0.94, 1.59, 0.0, 0.19, 0.13, 0.07, 0.07, 0.08, 0.33, 0.47, 0.73, 0.01, 0.35, 0.13, 0.06, 0.1, 0.12], "other_optical_frequencies_cm-1": [74, 109, 179, 184], "highest_polar_longitudinal_frequency_cm-1": 241}, "structure": {"cell": {"a": 6.83, "b": 8.052, "c": 8.375}, "sites": [["Ba", "2a", 0, 0, 0], ["Au", "4j", 0, 0.5, 0.1757], ["Sn", "2c", 0, 0, 0.5], ["Se", "8k", 0.2136, 0.1829, 0.3209]], "relaxed_in": "r²SCAN+rVV10", "starting_structure": "a calculated one, made by putting other elements into a structure from the Materials Project or the Crystallography Open Database and relaxing it with the learned potential PET-OMat"}, "ground_state": {"method": "r²SCAN+rVV10", "program": "dft", "energy_above_hull_meV_per_atom": 22, "magnetic_order": "none"}, "notes_on_the_results": {"notes": ["The least direct gap is only 0.81 eV in r²SCAN+rVV10, whose gaps are usually too narrow, so the electronic permittivity and the figures that grow with it may be too large. In our tests r²SCAN's ε∞ was 7% above measurement in GaAs, but 29% in Cu₂O, whose band edge has d states.", "Of the 5.38 that the ions add to the mean permittivity, 1.59 comes from the vibration at 31 cm⁻¹ (kinetic energy 47% Ba, 27% Au and 25% Se), 0.94 from that at 29 cm⁻¹ (57% Ba, 29% Se and 12% Au) and 0.73 from that at 126 cm⁻¹ (70% Se and 24% Ba). The polar vibrations' mean frequency, weighted by what each adds and taken over inverse squares, is 42 cm⁻¹.", "The lowest optical vibration's kinetic energy is 57% Ba, 29% Se and 12% Au, and the highest one's 55% Se and 45% Sn.", "The remaining notes are on the crystal's structure and ground state.", "The crystal lies 22 meV per atom above another structure of this formula, one built by analogy with a form of BaAu₂SnS₄, in space group C222_1.", "At its size, the gap in r²SCAN+rVV10 is typically 20 to 40% too narrow, by our tests, and can be under half the real one."]}, "run_times": {"this_property": ["r²SCAN+rVV10 finite-difference Γ-point phonons with their ground state (8 atoms, 108 k-points): 45 s on 16 vCPUs (AMD EPYC).", "r²SCAN DFPT permittivity and Born charges with their ground state (8 atoms, 108 k-points, further k-points of its own for the field's response): 33 s on 16 vCPUs (AMD EPYC).", "Together these used 21 vCPU-minutes."]}}